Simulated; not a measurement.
{"formula": "CsNO3", "space_group": "P3_1", "property": "relaxed structure and formation energy", "method": {"name": "r²SCAN", "program": "dft", "known_error": "On oxides and halides in our tests, it missed measured formation enthalpies by 0.07 eV per atom and volumes by 1% on average. Its competing phases and elements may have used any of our builds. Put on one zero, their energies agreed within 0.13 meV per atom in nine of ten, but about one magnetic run in fifty ended in another state."}, "notes": ["A learned potential took the relaxation's first steps, and DFT finished it. No distortion of lower symmetry was looked for, except any that an order of spins or orbitals brings, so the crystal may be unstable against one.", "The hull is built from a list of measured and predicted phases of these elements, in the same method. Most of those were relaxed by a learned potential and then loosely by DFT, which in a few left the potential's cell as it was.", "A label such as Cs1 counts that element's sites, in the structure's order.", "The formation energy is relative to bcc Cs, N₂ molecules and O₂ molecules.", "The gap in r²SCAN is typically 20 to 30% too narrow, by our tests."], "structure": {"cell": {"a": 10.881, "c": 7.709}, "sites": [["Cs", "3a", 0.0988, 0.2208, 0], ["Cs", "3a", 0.1099, 0.5548, 0.3496], ["Cs", "3a", 0.4455, 0.2296, 0.3709], ["N", "3a", 0.0963, 0.8981, 0.1346], ["N", "3a", 0.1358, 0.5978, 0.8249], ["N", "3a", 0.4673, 0.2269, 0.9029], ["O", "3a", 0.0132, 0.2347, 0.4285], ["O", "3a", 0.0687, 0.8173, 0.2617], ["O", "3a", 0.0761, 0.4678, 0.7979], ["O", "3a", 0.1018, 0.6475, 0.9511], ["O", "3a", 0.1099, 0.1059, 0.3773], ["O", "3a", 0.2326, 0.6825, 0.7237], ["O", "3a", 0.4221, 0.3088, 0.9417], ["O", "3a", 0.4228, 0.1488, 0.7724], ["O", "3a", 0.5601, 0.2232, -0.0025]], "relaxed_in": "r²SCAN", "before_relaxation": {"source": "a calculated one from the Materials Project", "space_group": "P3_1", "cell": {"a": 10.846, "c": 7.681}, "sites": [["Cs", "3a", 0.099, 0.2217, 0], ["Cs", "3a", 0.1089, 0.5537, 0.3512], ["Cs", "3a", 0.4451, 0.2305, 0.3765], ["N", "3a", 0.0977, 0.8997, 0.1348], ["N", "3a", 0.136, 0.5983, 0.8257], ["N", "3a", 0.4677, 0.2278, 0.9083], ["O", "3a", 0.0091, 0.2324, 0.4275], ["O", "3a", 0.0718, 0.8179, 0.2624], ["O", "3a", 0.0745, 0.4668, 0.8003], ["O", "3a", 0.103, 0.6503, 0.9523], ["O", "3a", 0.1097, 0.1049, 0.3781], ["O", "3a", 0.2337, 0.6821, 0.7225], ["O", "3a", 0.4222, 0.3107, 0.9466], ["O", "3a", 0.4229, 0.1486, 0.7768], ["O", "3a", 0.561, 0.224, 0.0044]]}}, "values": {"formation_energy_eV_per_atom": -1.072, "energy_above_hull_meV_per_atom": 0, "cohesive_energy_eV_per_atom": 3.87, "band_gap_eV": 3.99, "gap_is_direct": false, "least_direct_gap_eV": 4.0, "density_g_per_cm3": 3.69, "volume_Å3_per_atom": 17.56, "magnetic_order": "none", "dimensions_of_bonding": 3, "is_polar": true, "nearest_neighbours_Å": {"N–O": 1.24, "Cs–O": 3.13}, "neighbours": {"Cs1 and Cs3": "12 O at 3.13 to 3.57 Å [more O from 4.17 Å]", "Cs2": "11 O at 3.15 to 3.55 Å [1 more O at 3.74 Å]", "N1, N2 and N3": "3 O at 1.24 to 1.26 Å", "O1, O2, O4, O5, O6, O7, O8 and O9": "1 N at 1.25 to 1.26 Å and 4 Cs at 3.13 to 3.57 Å", "O3": "1 N at 1.24 Å and 3 Cs (1 at 3.16, 1 at 3.22 and 1 at 3.55 Å)"}, "shortest_distances_of_other_pairs_Å": {"Cs–N": 3.59}, "lowest_mixture_of_other_formulas": [{"formula": "Cs2(NO2)(NO3)", "space_group": "Ima2", "share_of_atoms": 0.9, "formation_energy_eV_per_atom": -1.026, "structure_is_from": "Alexandria"}, {"formula": "O2", "space_group": "C2/m", "share_of_atoms": 0.1, "formation_energy_eV_per_atom": -0.028, "structure_is_from": "the Materials Project"}], "energy_above_that_mixture_meV_per_atom": -146}, "measured": ["The measured enthalpy of formation is −1.049 eV per atom, at 298 K, from a table of recommended values, taken here to be of the form with space group P3_1 (assessed by Wagman et al., NBS Technical Note 270-8, 1981).", "A measured enthalpy of formation is usually for about 298 K, and from the elements in their standard states. It includes zero-point motion and the heat that the compound and its elements take up from 0 K, which a calculated formation energy leaves out.", "Measured: density 3685 kg/m³ (298 K).", "Measured: density 3.687 g/cm³ (hexagonal).", "Measured: density 3.66 g/cm³ (298 K).", "Measured: formation enthalpy -506 kJ/mol (298 K).", "Measured: formation enthalpy -118.11 kcal/mol (298 K).", "Measured: volume 18.00 Å³/atom (diffraction).", "Measured: volume 17.70 Å³/atom (diffraction)."], "notes_on_the_results": {"notes": ["Another structure of this formula, one from the Materials Project in space group Pmmn, lies 5 meV per atom above the crystal, which counts as a tie, and has nearly the same volume.", "The relaxed crystal is itself among the listed phases, and the Materials Project or the COD lists a sample in its space group.", "No moments survive from a start with parallel spins.", "The band gap is indirect, from M to L. The least direct gap lies at L."]}, "run_times": {"relaxation_and_ground_state": ["The learned potential PET-MAD, first guess at the structure, which DFT may not use (45 atoms): 22 s on 4 vCPUs (Intel Xeon).", "r²SCAN single point, 2 runs (45 atoms): 12 s (12 k-points, spin-polarised) and 18 s (48 k-points) on 16 vCPUs (AMD EPYC).", "r²SCAN relaxation (45 atoms, 12 k-points, 5 steps): 23 s on 16 vCPUs (Intel Xeon).", "r²SCAN single point with band energies, 2 runs (45 atoms, 12 k-points): 17 s (bands at 16 k-points) and 55 s (bands at 28 k-points) on 16 vCPUs (AMD EPYC).", "Together these used 35 vCPU-minutes."]}}